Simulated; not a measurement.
{"property": "capture of carriers at a defect's level", "host": "α-Al₂O₃", "formula": "Al2O3", "space_group": "R-3c", "defect": "Ge on a site of Al next to La on a site of Al", "symbol": "Ge_Al–La_Al", "level": "(-1/-2)", "method": "Every value is calculated by DFT, and not measured, in our plane-wave PAW DFT code. Each is under its method's name: the screened hybrid HSE06; DD-r²SCAN, which is r²SCAN with a share of 1/ε∞ = 0.322 of unscreened exact exchange; the middle-range hybrid HISS; or plain r²SCAN, whose gap is too narrow. The cell has 190 sites, on r²SCAN's lattice, with one mean-value k-point and smooth cutoffs centred on 510 eV (HSE06 and HISS) and 540 eV (DD-r²SCAN and r²SCAN). Each charge's start came from a search of many sites, shapes and spins in r²SCAN and HSE06, on an earlier build. HSE06 relaxed those starts. To find two states that a downhill path joins, one charge's structure is then given the other charge and relaxed. Each method relaxed both states at those spins, and followed each along the line through the minima, with closed shells kept unpolarised. Lower electronic states were searched for at both minima's structures, and not at the other points. The points take a looser SCF tolerance than the default, which moved a test's energy by under 0.2 meV. Where the carrier leaves its orbital on the defect, the difference of the two curves is extended as a straight line. Levels have Kumagai and Oba's correction (Phys. Rev. B 89, 195205), and count from that method's own band edges. The ions beyond the cell are added, as a second vibration that a point charge displaces, to the relaxation energies, Huang–Rhys factors, light, barriers and cross-sections. Cross-sections follow Alkauskas, Yan and Van de Walle (Phys. Rev. B 90, 075202), on each method's anharmonic curves. All take HSE06's electron–phonon coupling with the bands within 26 meV of the edge, uncorrected for the cell's charge, and a point charge's Sommerfeld factor at HSE06's harmonic mean mass. That analysis is by our own code. There is no spin–orbit coupling, dispersion term, vibrational entropy or narrowing of the gap by vibrations.", "lab_check": {"result": "This kind missed most of the marks that were set before it was compared with measurements. Only its levels passed. The figures are HSE06's, mostly for Si, Ge and GaN, and no gate oxide or silicon nitride was checked.", "levels": "Passed in HSE06 and DD-r²SCAN, and missed in the other two. 55 of 57 were found, and missed by 0.13 eV on average (10% of the gap), and by up to 0.67. DD-r²SCAN's missed by 0.13, HISS's by 0.18 and r²SCAN's by 0.28. Differences within a host missed by 0.14 eV, which is 90% of their mean size, though those over 0.2 eV had the right sign in 93% of pairs. The only three in oxides (Ga₂O₃ and ZnO) were all about 0.4 eV too shallow (34 to 71% of their depth). HSE06's gaps of GaN and AlN are 8% too narrow, and the other hybrids' 5 to 16% too wide. Oxides' gaps may be further off.", "relaxation_energies": "Missed. 20 were too large by 0.17 eV on average (53% of the measured mean), as an offset and not a factor, and the other hybrids' were larger still. In GaN about 0.07 eV of that comes from how the measured ones are defined. Changes within a host were good to 28%, and those over 0.1 eV had the right sign in 96% of pairs. Ten phonon energies were 37% too low, largely as they leave out the ions beyond the cell.", "light": "Missed. All 16 energies were too low, by 0.45 eV on average (17%; DD-r²SCAN's missed by 12% and HISS's by 11%) and by up to 1.3 in ZnO, though changes over 0.2 eV within a host all had the right sign. Ten widths in GaN were within 11% on average, but their order was unreliable.", "cross_sections": "Missed badly. 30 of 44 got a value. The 16 that release under three times their relaxation energy were off by a median factor of 10, and by up to 10⁵. The other 14 were off by a median factor of about 6,000, and by up to 10¹⁰ or more, nearly all too low, as were all 7 at attractive centres.", "barriers": "Missed. The cross-sections' own had a value for only 11, which missed by 0.02 eV on average, or as much as their size. Of the 16 classical barriers on the curves, 8 were under 0.1 eV, and the rest were 0.12 to 2.3 eV. So a high barrier or a small cross-section here doesn't show that the real capture is slow."}, "known_error": "A random sample, of 69 levels of 25 defects, was repeated in HSE06 in a cell about twice as large, at one k-point. In gaps over 2 eV the levels moved by 0.3% of the gap on average, the relaxation energies by 1.5% of their mean and the barriers by 5% of theirs. In narrower gaps those were 1.3%, 7% and 27%, the last mostly in a few cases. Cross-sections typically moved under twofold, but at worst by over 10⁵ (in Ge). By the later, fuller set of those repeats, about one in nine distances between the minima, and one in seven Huang–Rhys factors, moved by 10% or more. Searching 26 crossings in all coordinates changed their barriers by about 20% of their mean, and lowered 5 by over 0.1 eV. In a small cell, VASP's HSE06 repeated 172 sums of the two relaxation energies to 0.3% of their mean in the wider gaps, and to 0.5% in the narrower. In one more it ended in another electronic state, and was 55% higher. A barrier that rests on an extended curve is rough. Searching 61 defects again, with three times the random moves, found a lower state at 7 of their 183 stable charges (4%).", "definitions": "Q is the mass-weighted distance along the straight line from the higher charge's minimum (x = 0) to the lower's (x = 1). A charge's relaxation energy is its energy at the other's structure above its own minimum. Its phonon energy is from the cell's curvature along Q about that minimum, and its Huang–Rhys factor counts the phonons in its relaxation. A barrier on the curves is the least classical energy at which the two states meet, with the carrier at its band's edge. Tunnelling or a crossing off the line can make a real activation energy far lower, and a repulsive centre's field adds to it. Marcus's is (released − λ)²/4λ, for the mean relaxation energy λ, where the two are within twofold. A capture is inverted if it releases more than the final charge's relaxation energy. Light's energies are vertical ones, between the level and that band's edge. They're given where they lie in the gap and both charges keep the carrier on the defect, and don't show that it glows. A width is at half height, for a Gaussian. It takes one vibration along the line for all those in the cell, and so is narrower than they would give wherever soft and stiff ones both take part. A cross-section is for direct capture by many phonons alone, into one final structure, and is the coefficient over √(3kT/m), with the density-of-states mass. It leaves out capture through excited or hydrogen-like states, other vibrations, Auger capture and light, so a real one can be far larger. The carrier is taken to be in its band, though many oxides trap holes by themselves. A host's atom between the sites, with an empty site beside it, has sometimes just swung aside by about 1 Å, with its bonds whole. A small v is a vacancy.", "notes_with_values_in_HSE06_unless_they_name_another_method": ["Some of these results are doubtful; see the notes after them."], "band_gap_eV": {"HSE06": 8.11, "DD-r²SCAN": 10.15, "HISS": 9.45, "r²SCAN": 7.15}, "level_above_valence_band_eV": {"HSE06": 7.72, "DD-r²SCAN": 8.72, "HISS": 8.38, "r²SCAN": 6.87}, "distance_between_the_minima_u½Å": {"HSE06": 4.4, "DD-r²SCAN": 4.73, "HISS": 4.55, "r²SCAN": 4.33}, "longest_move_of_an_atom_Å": {"HSE06": 0.45, "DD-r²SCAN": 0.49, "HISS": 0.47, "r²SCAN": 0.44}, "part_of_each_relaxation_energy_from_ions_beyond_the_cell_eV": 0.39, "states": [{"charge": -1, "net_spin_μB": 0, "structure_in_HSE06": "One Ge lies on a 6-fold site of Al, with 6 O at 2.04 to 2.32 Å. One La lies 0.59 Å from a 6-fold site of Al, with 10 O at 2.13 to 3.03 Å. Those two atoms are 3.33 Å apart.", "relaxation_energy_eV": {"HSE06": 1.77, "DD-r²SCAN": 1.86, "HISS": 1.85, "r²SCAN": 1.73}, "phonon_energy_meV": {"HSE06": 28, "DD-r²SCAN": 28, "HISS": 28, "r²SCAN": 28}, "Huang_Rhys_factor": {"HSE06": 53.0, "DD-r²SCAN": 57.0, "HISS": 55.0, "r²SCAN": 52.0}}, {"charge": -2, "net_spin_μB": 1, "structure_in_HSE06": "One Ge lies 0.68 Å from a 6-fold site of Al, with 3 O at 2.02 to 2.12 Å. One La lies 0.66 Å from a 6-fold site of Al, with 10 O at 2.09 to 2.98 Å. Those two atoms are 3.39 Å apart.", "relaxation_is_a_rough_one_from_an_extended_curve_in": "HSE06, DD-r²SCAN, HISS and r²SCAN", "relaxation_energy_eV": {"HSE06": 1.93, "DD-r²SCAN": 2.35, "HISS": 2.27, "r²SCAN": 1.75}, "phonon_energy_meV": {"HSE06": 26, "DD-r²SCAN": 26, "HISS": 27, "r²SCAN": 26}, "Huang_Rhys_factor": {"HSE06": 63.0, "DD-r²SCAN": 78.0, "HISS": 73.0, "r²SCAN": 56.0}}], "electron_capture": {"reaction": "Ge_Al–La_Al(-1) + e⁻ → Ge_Al–La_Al(-2)", "centre": "repulsive", "energy_released_eV": {"HSE06": 0.39, "DD-r²SCAN": 1.43, "HISS": 1.07, "r²SCAN": 0.28}, "barrier_on_the_curves_eV": {"DD-r²SCAN": 0.09}, "Marcus's_barrier_eV": {"HSE06": 0.29, "DD-r²SCAN": 0.05, "HISS": 0.12, "r²SCAN": 0.31}, "absorbed_light_that_frees_the_carrier_eV": {"HSE06": 2.16, "DD-r²SCAN": 3.29, "HISS": 2.92, "r²SCAN": 2.01}, "direct_multiphonon_cross_section_at_300_K_cm²": {"HSE06": 1.7e-23, "DD-r²SCAN": 1.4e-19, "HISS": 1.2e-20, "r²SCAN": 5.9e-24}, "its_range_among_the_hybrids_in_decades": 3.9, "in_HSE06": {"coupling_eV_per_u½Å": 0.0042, "coupling_taken_at": "Ge_Al–La_Al(-2)", "Sommerfeld_factor_at_300_K": 0.011, "coefficient_at_300_K_cm³_per_s": 3.3e-16, "cross_section_cm²": {"150 K": "under 1e-24", "450 K": 7.4e-22}, "its_activation_energy_near_300_K_eV": 0.27}}, "hole_capture": {"reaction": "Ge_Al–La_Al(-2) + h⁺ → Ge_Al–La_Al(-1)", "centre": "attractive", "energy_released_eV": {"HSE06": 7.72, "DD-r²SCAN": 8.72, "HISS": 8.38, "r²SCAN": 6.87}, "barrier_on_the_curves_eV": {"HSE06": "over 2.5", "DD-r²SCAN": "over 2.5", "HISS": "over 2.5", "r²SCAN": "over 2.5"}, "Marcus's_barrier_eV": {"HSE06": "over 2.5", "DD-r²SCAN": "over 2.5", "HISS": "over 2.5", "r²SCAN": "over 2.5"}, "emitted_light_eV": {"HSE06": 5.95, "DD-r²SCAN": 6.86, "HISS": 6.53, "r²SCAN": 5.14}, "its_width_at_0_K_eV": {"HSE06": 0.61, "DD-r²SCAN": 0.61, "HISS": 0.61, "r²SCAN": 0.61}, "doubts_on_the_cross_section": "In HSE06 the capture releases over three times its relaxation energy, where one vibration gives far too little, and other routes usually take over. An attractive centre often captures much faster through its hydrogen-like states.", "direct_multiphonon_cross_section_at_300_K_cm²": {"HSE06": "under 1e-24", "DD-r²SCAN": "under 1e-24", "HISS": "under 1e-24", "r²SCAN": "under 1e-24"}, "in_HSE06": {"coupling_eV_per_u½Å": 0.027, "coupling_taken_at": "Ge_Al–La_Al(-2)", "Sommerfeld_factor_at_300_K": 31.0}}, "agreement_between_methods": {"the_level_lies": {"in the gap's upper half": "HSE06, DD-r²SCAN, HISS and r²SCAN"}, "the_lower_barrier_on_the_curves_is": {"the electron's": "HSE06, DD-r²SCAN, HISS and r²SCAN"}, "the_electron's_capture_is": {"not inverted": "HSE06, DD-r²SCAN, HISS and r²SCAN"}, "the_hole's_capture_is": {"inverted": "HSE06, DD-r²SCAN, HISS and r²SCAN"}, "range_of_λ_among_the_hybrids_as_percent_of_its_mean": 13}, "atoms_in_HSE06": {"orbital_that_takes_the_carrier": "By Löwdin's projections at x = 0.5 and one k-point, which can make like atoms differ, it has 64% on Ge1 (mostly p), and 2% on the half of the atoms that is furthest from the defect.", "bonds_and_near_distances_that_change_most_Å_from_-1_to_-2": ["O3–Ge1 2.183 → 2.723", "O7–Ge1 2.242 → 2.756", "O8–Ge1 2.316 → 2.673", "O6–Ge1 2.231 → 2.122", "Al1–O7 1.965 → 1.866", "O9–La1 3.166 → 3.247"], "columns": "atom | place at x = 0, in Å from the defect's middle | move to x = 1, in Å | moments at x = 0 and 1, in μB | Bader charges likewise", "nearest_atoms": ["Ge1 | 1.19 -0.73 0.91 | -0.08 0.10 0.43 | 0.00 0.50 | 1.42 0.81", "La1 | -1.19 0.73 -0.91 | 0.07 -0.06 0.04 | 0.00 0.03 | 2.10 2.08", "O1 | 3.13 -0.76 1.53 | -0.02 0.01 -0.03 | 0.00 0.02 | -1.66 -1.66", "O2 | 0.05 -2.31 1.56 | -0.02 -0.04 -0.02 | 0.00 0.02 | -1.66 -1.67", "O3 | -0.17 -1.13 -0.76 | -0.09 -0.10 -0.18 | 0.00 0.05 | -1.55 -1.57", "O4 | -0.28 2.67 -0.65 | 0.01 0.00 0.00 | 0.00 0.00 | -1.64 -1.65", "O5 | -3.32 0.66 -0.64 | 0.03 -0.01 -0.01 | 0.00 0.00 | -1.64 -1.65", "O6 | 0.22 1.20 1.45 | -0.02 0.08 0.02 | 0.00 0.02 | -1.67 -1.68", "O7 | 2.05 -1.97 -0.75 | 0.01 -0.04 -0.10 | 0.00 0.02 | -1.66 -1.70", "O8 | 1.84 0.74 -0.76 | 0.01 0.04 -0.05 | 0.00 0.04 | -1.67 -1.70", "Al1 | 1.21 -0.69 -1.98 | 0.02 -0.03 0.07 | 0.00 0.01 | 2.59 2.59", "O9 | -2.69 3.51 -0.67 | 0.00 0.01 0.00 | 0.00 0.00 | -1.72 -1.72"]}, "curves_in_HSE06": {"columns": "x | Q in u½Å | the cell's energy in eV above its own minimum, of Ge_Al–La_Al(-1) | of Ge_Al–La_Al(-2). Brackets mark a point that the curve leaves out, as one charge's electrons are changing their state there or before it, and a dash one that wasn't obtained.", "points": ["-0.98 | -4.33 | 2.656 | (3.858)", "-0.77 | -3.38 | 1.447 | (2.658)", "-0.54 | -2.37 | 0.638 | (1.861)", "-0.30 | -1.30 | 0.174 | (1.407)", "0.00 | 0.00 | 0.000 | (1.225)", "0.25 | 1.10 | 0.104 | 0.899", "0.50 | 2.20 | 0.389 | 0.406", "0.75 | 3.30 | 0.822 | 0.100", "1.00 | 4.40 | 1.379 | 0.000", "1.29 | 5.69 | 2.171 | 0.133", "1.63 | 7.15 | 3.229 | 0.598", "1.96 | 8.61 | 4.500 | 1.413", "2.29 | 10.07 | 6.064 | 2.631"]}, "host_crystal": {"primitive_cell_Å": ["-4.7596 0.0000 0.0000", "2.3798 -4.1219 0.0000", "-2.3798 1.3740 4.3321"], "supercell_matrix": [[-2, -3, -1], [0, 2, -1], [3, 0, -1]], "nearest_image_Å": 12.7, "means_over_directions_in_r²SCAN": {"optical_permittivity": 3.1, "static_permittivity": 10.1, "mean_longitudinal_optical_phonon_meV": 108}, "masses_of_one_band_and_valley_in_HSE06": {"electron": {"density_of_states": 0.38, "harmonic_mean": 0.38}, "hole": {"density_of_states": 2.1, "harmonic_mean": 0.9}}}, "notes_on_the_results": {"notes_with_values_in_HSE06_unless_they_name_another_method": ["This Ge_Al–La_Al(-2) lies 0.19 eV above the lowest that was found at that charge, and so is metastable. The level between the two charges' lowest states is at 7.53 eV from the valence band's edge.", "Ge_Al–La_Al(-2) is never the lowest charge (a negative U), by at least 0.10 eV: -1 and -3 are equal at 7.43 eV from the valence band's edge."]}, "run_times": ["HSE06 relaxation and search for lower electronic states in our DFT code, 4 runs (190 atoms): 19 to 41 s each on one H100.", "HSE06 in our DFT code: both charges' relaxations, the points of both curves, and the searches for lower electronic states (190 atoms): 149 s on one H100.", "HSE06 relaxation of the perfect supercell, and band edges in the primitive cell, in our DFT code (190 atoms): 22 s on one H200.", "HSE06 electron–phonon couplings with the band edges in our DFT code (190 atoms): 74 s on one H100.", "DD-r²SCAN in our DFT code: both charges' relaxations, the points of both curves, and the searches for lower electronic states (190 atoms): 271 s on one H100.", "DD-r²SCAN relaxation of the perfect supercell, and band edges in the primitive cell, in our DFT code (190 atoms): 14 s on one H200.", "HISS in our DFT code: both charges' relaxations, the points of both curves, and the searches for lower electronic states (190 atoms): 185 s on one H100.", "HISS relaxation of the perfect supercell, and band edges in the primitive cell, in our DFT code (190 atoms): 28 s on one H200.", "r²SCAN in our DFT code: both charges' relaxations, the points of both curves, and the searches for lower electronic states (190 atoms): 671 s on 32 vCPUs (AMD EPYC 9755).", "r²SCAN relaxation of the perfect supercell, and band edges in the primitive cell, in our DFT code (190 atoms): 12 s on 32 vCPUs (AMD EPYC)."]}